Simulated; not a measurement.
{"formula": "Ni7GaSb2", "space_group": "I4/mmm", "property": "plasma frequency and Fermi velocity", "method": {"name": "r²SCAN", "program": "The DFT code and BoltzTraP2 26.3.1", "known_error": "In our tests on 28 metals, its plasma frequencies missed the measured ones by 13% in the median and were mostly too high, most of all in the magnets Fe and FeSn, at 1.7 and 2.6 times the measured."}, "notes": ["BoltzTraP2 interpolated the bands from 1003 irreducible k-points. The sums over the Fermi surface are at 300 K, without spin–orbit coupling. The plasma frequency is Drude's, unscreened. All electrons are taken to have one mean free path λ, which isn't calculated. Correlations that make electrons heavier are left out."], "values": {"plasma_frequency_eV": 3.81, "rms_fermi_velocity_1e5_m_per_s": 3.79, "resistivity_times_mean_free_path_1e-16_ohm_m2": 14.3, "lowest_plasma_frequency_eV": 3.65, "highest_plasma_frequency_eV": 4.11, "resistivity_times_mean_free_path_along_best_axis_1e-16_ohm_m2": 13.4, "resistivity_times_mean_free_path_along_worst_axis_1e-16_ohm_m2": 14.9}, "structure": {"cell": {"a": 3.602, "c": 21.133}, "sites": [["Ni", "2a", 0, 0, 0], ["Ni", "4d", 0, 0.5, 0.25], ["Ni", "8g", 0, 0.5, 0.0804], ["Ga", "2b", 0, 0, 0.5], ["Sb", "4e", 0, 0, 0.1652]], "relaxed_in": "r²SCAN", "starting_structure": "a calculated one from the Alexandria database"}, "ground_state": {"method": "r²SCAN", "program": "dft", "energy_above_hull_meV_per_atom": 79, "magnetic_order": "none"}, "notes_on_the_results": {"notes": ["The plasma frequency is 3.65 eV in the ab plane and 4.11 along c, with a root mean square of 3.81. On their own k-mesh, these sums have 0.53 states per eV and atom at the Fermi level.", "The resistivity times λ is 14.9 × 10⁻¹⁶ Ω m² in the ab plane and 13.4 along c, with a harmonic mean of 14.3."]}, "run_times": {"this_property": ["r²SCAN single point with band energies (10 atoms, 324 k-points, bands at 72 k-points): 23 s on 4 vCPUs (Intel Xeon).", "r²SCAN single point with band energies, 6 runs (10 atoms, 324 k-points): from 13 s (bands at 157 k-points) to 37 s (bands at 320 k-points) on 16 vCPUs, summing to 2.4 min.", "BoltzTraP2, band interpolation and Boltzmann transport, 4 runs (10 atoms, 9 bands): from 4 s (72 irreducible k-points) to 12 s (1,003 irreducible k-points) on 4 vCPUs (AMD EPYC), summing to 28 s.", "Together these used 42 vCPU-minutes."]}}